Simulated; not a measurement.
{"formula": "NaTaBr6", "space_group": "R-3", "property": "Bader charges", "method": {"name": "r²SCAN+rVV10, with Bader's analysis of the density", "program": "our DFT code", "known_error": "In our tests on over 100 crystals, our DFT code's and VASP's mean charges of an element differed by 0.01 e in the median, and by about 0.3 e at most, in perchlorates, where our DFT code's match a calculation with all the electrons."}, "notes": ["A Bader charge is not an oxidation state: in a salt it's usually smaller, and in an alloy it also counts how the atoms share the space.", "Our own script averages the atoms' charges, and gives any maximum of the density on a bond between two like atoms of a non-metal or metalloid to those atoms.", "The values leave out spin–orbit coupling.", "The remaining notes are on the crystal's structure and ground state.", "The gap of a halide in r²SCAN+rVV10 is typically 25 to 35% too narrow, by our tests.", "With spin–orbit coupling a gap in r²SCAN+rVV10 is usually too narrow, so it needn't be nearer the real one than the gap without."], "structure": {"cell": {"a": 6.683, "c": 18.479}, "sites": [["Na", "3a", 0, 0, 0], ["Ta", "3b", 0, 0, 0.5], ["Br", "18f", 0.0246, 0.3206, 0.4222]], "relaxed_in": "r²SCAN+rVV10", "starting_structure": "a calculated one from the Alexandria database"}, "values": {"mean_charges_e": {"Na": 0.88, "Ta": 2.33, "Br": -0.53}, "mean_basin_volumes_Å3": {"Na": 9.7, "Ta": 12.1, "Br": 36.1}}, "ground_state": {"method": "r²SCAN+rVV10", "program": "our DFT code", "energy_above_hull_meV_per_atom": 23, "magnetic_order": "none"}, "run_times": {"this_property": ["Our DFT code, r²SCAN+rVV10 single point with Bader charges (8 atoms, 196 k-points): 28 s on 4 vCPUs (Intel Xeon)."]}}